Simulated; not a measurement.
{"formula": "V2CoAl", "space_group": "I4/mmm", "property": "Bader charges", "method": {"name": "r²SCAN, with Bader's analysis of the density", "program": "our DFT code", "known_error": "In our tests on over 100 crystals, our DFT code's and VASP's mean charges of an element differed by 0.01 e in the median, and by about 0.3 e at most, in perchlorates, where our DFT code's match a calculation with all the electrons."}, "notes": ["Sites are numbered by element in the order of the structure's list, and are given only where an element's atoms differ by 0.05 e or more.", "A Bader charge is not an oxidation state: in a salt it's usually smaller, and in an alloy it also counts how the atoms share the space.", "Our own script averages the atoms' charges, and gives any maximum of the density on a bond between two like atoms of a non-metal or metalloid to those atoms.", "Electrons between the atoms, as in an electride, count as an atom's unless the density has a maximum there.", "The remaining notes are on the crystal's structure and ground state.", "r²SCAN puts the magnetic metals Cr, Fe and Co too low in energy beside many of their compounds, so one that has been made can seem unstable, most of all where that element is among its competing phases.", "r²SCAN can give a metal moments that are too large, or that the real one lacks, and can choose the wrong order."], "structure": {"cell": {"a": 4.059, "c": 12.262}, "sites": [["V", "4c", 0, 0.5, 0], ["V", "4e", 0, 0, 0.1284], ["Co", "4d", 0, 0.5, 0.25], ["Al", "4e", 0, 0, 0.3597]], "relaxed_in": "r²SCAN", "starting_structure": "a calculated one from the Alexandria database"}, "values": {"mean_charges_e": {"V": 0.31, "Co": -1.65, "Al": 1.03}, "charges_of_unlike_sites_e": {"V1": 0.11, "V2": 0.51}, "mean_basin_volumes_Å3": {"V": 12.4, "Co": 16.7, "Al": 9.0}}, "ground_state": {"method": "r²SCAN", "program": "our DFT code", "energy_above_hull_meV_per_atom": 55, "magnetic_order": "ferromagnetic"}, "run_times": {"this_property": ["Our DFT code, r²SCAN single point with Bader charges (8 atoms, 864 k-points, spin-polarised): 3.3 min on 4 vCPUs (Intel Xeon)."]}}